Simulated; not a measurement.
{"formula": "CuGeAsS", "space_group": "R3m", "property": "point defect", "of": {"defect": "S vacancy"}, "method": {"name": "HSE06 supercell at one k-point, with the atoms held where r²SCAN left them after a search in PBEsol, and corrected for its size", "program": "VASP 6.6.1, with our DFT code for the band gap and the permittivities, and pydefect 0.10.1 for the correction", "known_error": "Seven anion vacancies' levels were 0.5 eV from measured ones on average; those tests had no host whose gap r²SCAN closes."}, "notes": ["Charges from +2 to 0 were calculated, in a supercell of 48 atoms whose images lie 10.2 Å apart. There, at one mean-value k-point, away from Γ, VASP relaxed six defect structures with PBEsol, and then, with r²SCAN, the best at each charge that the defect held. A relaxation stops, often at its first step in the second functional, once it is predicted to gain under 4 meV more in the first or 8 meV in the second, and that gain is counted. One that runs out of steps may have up to 50 meV left. The size correction (after Kumagai and Oba) uses a static permittivity of 11.7 to 11.8 by axis, from our DFT code's perturbation theory with r²SCAN. That functional gives this crystal next to no gap, so the permittivity is a rough one, from a coarse k-mesh that avoids the points of high symmetry, and with the response to a field in HSE06.", "VASP then ran HSE06 on one of the defect's structures and on the perfect cell, with the atoms held. Those are the states that were stable in r²SCAN or might become so, and the hybrid hasn't tested any other charge. The valence-band top is the perfect cell's highest level, moved by r²SCAN's step from its k-point to the true top, and the gap of 0.4 eV is HSE06's by our DFT code.", "The remaining notes are on the crystal's structure and ground state.", "r²SCAN puts Cu's and Ag's filled d levels too high, so such a compound's gap is typically 0.6 to 1.1 eV too narrow, and can close."], "caution": "Some of these results are doubtful; see the notes after them.", "values": {"host_band_gap_eV": 0.39, "stable_charges": [0], "further_charges_may_be_stable": true, "transition_levels": []}, "structure": {"cell": {"a": 3.843, "c": 18.811}, "sites": [["Cu", "3a", 0, 0, 0], ["Ge", "3a", 0, 0, 0.4823], ["As", "3a", 0, 0, 0.8728], ["S", "3a", 0, 0, 0.3642]], "relaxed_in": "r²SCAN", "starting_structure": "a calculated one from the Alexandria database"}, "ground_state": {"method": "r²SCAN", "program": "our DFT code", "energy_above_hull_meV_per_atom": 0, "magnetic_order": "none"}, "notes_on_the_results": {"notes": ["The defect is neutral at every Fermi level, with no level found in the gap. No positive state was found to be stable in the gap. No negative state was found to be stable in the gap.", "Counting from the valence-band top, the study from r²SCAN's energies, in the same gap, has no level in the gap.", "At a charge of 0, its nearest Ge (at first 2.22 Å away) moves about 0.6 Å inwards, and its 3 nearest Cu (at first 2.29 Å away) move about 0.45 Å outwards.", "No run was made at a negative charge, since the search stops where PBEsol shows no level of the defect's own for more electrons, so such a state isn't ruled out.", "In r²SCAN the crystal's bands meet or nearly do, so its step to the valence-band top is rough."]}, "run_times": {"this_property": ["Our DFT code, r²SCAN single point, 2 runs (4 atoms): 3 s (108 k-points) and 12 s (2,916 k-points) on 4 vCPUs (AMD EPYC).", "Our DFT code, HSE06 single point with band energies, 3 runs (4 atoms, 196 k-points): from 29 s to 47 s (both of those: bands at 3 k-points) on 16 vCPUs (AMD EPYC), summing to 1.9 min.", "Our DFT code, HSE06 single point (4 atoms, 196 k-points): 29 s on 16 vCPUs (AMD EPYC).", "Our DFT code, r²SCAN single point with band energies (4 atoms, 256 k-points, bands at 4 k-points): 7 s on 4 vCPUs (AMD EPYC).", "Our DFT code, r²SCAN DFPT permittivity and Born charges with their ground state, stopped by an error (4 atoms, 108 k-points): 5 s on 16 vCPUs (AMD EPYC).", "Our DFT code, HSE06 DFPT permittivity and Born charges with their ground state (4 atoms, 108 k-points): 8.4 min on 16 vCPUs (AMD EPYC).", "Our DFT code, r²SCAN DFPT Γ-point phonons with their ground state (4 atoms, 108 k-points): 3.8 min on 4 vCPUs (AMD EPYC).", "pydefect, finite-size charge corrections, 3 runs: 2 s each on 4 vCPUs (AMD EPYC), summing to 6 s.", "Its runs, timed or not, include those on the perfect crystal, and the semilocal search for the defect's structures."]}}